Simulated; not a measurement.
{"material": "amorphous SiO₂/largely crystalline HfO₂ with an oxide layer of 50% B and 50% Zr", "family": "dipole layers between amorphous silica and largely crystalline hafnia", "design": {"dopant": "B", "codopant": "Zr", "share": 50}, "added_cations_1e14_per_cm2": {"B": 3.63, "Zr": 3.63}, "method": "Learned potentials made this structure. NEP89 quenched the two films, and PET-MAD relaxed them, and then, with every mass set to 25 u, melted the middle of the stack at 5000 K, held it at 3200 K for 4.5 ps, cooled it to 1400 K in 9 ps and then to 100 K, and relaxed it. r²SCAN at 500 eV (PAW, Γ point, dipole correction) then relaxed it for up to 12 steps, towards 0.12 eV/Å. Atoms tagged 0 stayed where the potentials put them, and those tagged 2 moved as one body. The undoped stacks' and crystalline oxides' values were calculated beforehand in the DFT code, with the same PAW files. A threshold shift is the vacuum step of a blank, which is the same stack with a layer of HfO₂, less this stack's.", "check_against_measurements": "This method missed its check: for six elements, differences between mean shifts were 0.32 V off, where 0.25 was allowed and predicting no change gives 0.44. That supports a large change's direction, and not its size. The other quantities are unchecked. No measured shift was compared for B. No measured shift was compared for Zr.", "limits": "There is no silicon channel, gate metal or fixed charge, and the layer was put at the interface by hand. The potentials have no explicit long-range electrostatics. PET-MAD's energies favour large dipoles more than r²SCAN's do, so it probably exaggerates differences between layers. The slab's free faces can set its gap. The melt's height is fixed by an assumed volume for each oxide, which the added thickness mostly repeats.", "note": "This is one small glass. Its step scatters from glass to glass by 0.6 to 1.2 V, depending on the layer, so only the mean of many is a prediction. A state's shares are as the DFT code divides it among the atoms, and another division would give other shares.", "zero_of_the_shifts": "The blank only adds HfO₂ to HfO₂, which should shift nothing, yet its vacuum step lies 0.26 ± 0.05 V from that of the stack with no layer, for an unknown cause. So the zero of these shifts is unsure by about that much, and those from the blank were mostly more negative than the measured ones. This layer's mean shift is negative from the blank and positive from the stack with no layer, so the calculation doesn't show which way it moves a threshold.", "threshold_shift_of_all_cells_V": {"mean": -0.126, "standard_error": 0.064, "cells": 127, "mean_from_the_stack_with_no_layer": 0.138}, "r2SCAN": {"vacuum_step_hafnia_less_silica_eV": -1.548, "slab_gap_eV": 4.216, "highest_filled_state_shares": {"O": 0.95, "Si": 0.01, "Hf": 0.01, "Zr": 0.01, "B": 0.01}, "lowest_empty_state_shares": {"O": 0.4, "Si": 0.0, "Hf": 0.6, "Zr": 0.0, "B": 0.0}, "threshold_shift_V": -0.001, "largest_force_left_eV_per_angstrom": 0.102, "dopants": {"B": {"effective_coordination_number": 3.19, "oxygen_bond_angstrom": 1.391, "share_of_its_oxygens_on_Si": 0.27, "share_of_its_oxygens_on_Hf": 0.55}, "Zr": {"effective_coordination_number": 4.45, "oxygen_bond_angstrom": 2.01, "share_of_its_oxygens_on_Si": 0.33, "share_of_its_oxygens_on_Hf": 0.5}}, "Si_O_Si_bridges": 42, "oxygens_on_one_Si": 12, "O_O_bonds": 0}, "structure_from_the_learned_potentials": {"cell_angstrom": [10.5, 10.5, 29.0], "elements": "O O Si O O O O O O O Si O O O Si Si O O Si Si O O Si Si O O Si O Si Si O Si Si Si Si Si O Si Si O Si O Si O O O O O Si O O O O O O Si O O O O O O O Si O O Si O O O O O Hf O O Hf O O O O O Hf Hf Hf O Hf O O O O Hf O O O Hf O O Hf Hf O O O O O O O Hf O O O Hf Hf Hf O O O O O O O O Hf O O O Hf Hf Hf O Hf O Hf O O Hf O O O O Hf Hf Hf O O O O O O O Zr O O O O B O Zr Zr O O B O O B B Zr", "tags": "0101110100101101000010010111110001110000000001010000111101111101111110002112122122111122222122111122112112122111211221212211211212222112112212211111111111111111111111", "positions_angstrom": [[8.918, 8.432, 8.405], [3.417, 0.421, 12.112], [9.775, 1.052, 7.171], [8.191, 10.042, 10.212], [9.045, 6.638, 15.756], [5.81, 0.171, 11.002], [4.837, 8.443, 8.003], [8.359, 4.546, 14.522], [6.283, 1.078, 8.619], [0.777, 1.049, 6.584], [5.111, 7.422, 13.158], [5.702, 6.305, 5.575], [0.474, 9.773, 10.012], [4.875, 6.619, 9.978], [7.134, 6.383, 6.447], [1.387, 8.329, 14.829], [3.78, 4.45, 5.32], [2.109, 9.531, 5.459], [1.842, 8.138, 6.301], [5.511, 2.351, 7.973], [9.644, 6.363, 13.097], [2.535, 3.349, 7.274], [4.111, 5.93, 5.97], [7.772, 3.743, 10.329], [6.579, 3.515, 7.75], [1.11, 7.98, 13.246], [0.62, 0.91, 9.893], [3.787, 4.864, 11.567], [0.22, 7.128, 12.163], [9.474, 9.026, 9.885], [4.159, 5.885, 7.594], [8.142, 3.76, 7.473], [2.794, 3.078, 8.843], [0.8, 2.299, 12.64], [2.187, 4.801, 11.235], [9.519, 5.69, 14.556], [8.94, 2.442, 6.872], [2.239, 0.499, 6.157], [9.228, 8.556, 6.814], [8.087, 7.658, 6.045], [5.133, 6.892, 8.438], [8.111, 5.044, 6.448], [3.501, 2.99, 6.009], [4.367, 2.756, 9.042], [4.866, 2.257, 6.499], [0.201, 1.534, 11.335], [2.849, 6.98, 5.652], [6.291, 4.436, 10.433], [3.508, 9.333, 8.332], [3.264, 0.193, 7.438], [6.653, 6.576, 7.989], [2.259, 8.384, 7.87], [9.775, 7.881, 11.027], [1.304, 6.153, 11.401], [1.496, 3.673, 12.166], [4.401, 9.939, 11.294], [0.204, 7.961, 6.357], [2.195, 4.317, 9.676], [7.579, 2.114, 10.581], [5.877, 6.243, 12.324], [4.687, 8.608, 12.136], [1.859, 1.461, 13.498], [8.663, 4.085, 8.984], [7.01, 0.672, 10.057], [3.596, 9.667, 9.901], [8.577, 4.134, 11.652], [5.216, 5.472, 11.08], [1.921, 1.74, 9.365], [10.103, 2.472, 13.746], [9.102, 10.183, 6.562], [2.8, 1.732, 5.226], [9.939, 0.973, 8.791], [10.357, 8.067, 23.347], [5.03, 0.17, 20.135], [3.248, 5.358, 17.721], [6.856, 2.819, 23.349], [0.294, 4.636, 17.722], [1.609, 4.112, 23.721], [3.356, 1.344, 21.96], [5.149, 8.159, 19.367], [10.355, 9.318, 21.763], [3.356, 2.818, 23.347], [4.019, 10.14, 15.999], [10.183, 9.136, 19.635], [8.664, 10.477, 20.142], [8.621, 1.118, 17.952], [8.607, 1.673, 23.774], [3.356, 6.595, 21.962], [6.858, 6.594, 21.961], [8.605, 9.362, 23.721], [8.607, 5.482, 22.249], [8.378, 8.248, 18.963], [10.357, 6.596, 21.958], [1.605, 1.671, 23.772], [1.49, 1.164, 18.402], [1.894, 7.057, 15.922], [8.313, 10.261, 16.278], [10.456, 3.971, 19.61], [3.357, 8.068, 23.348], [5.106, 1.672, 23.773], [10.497, 7.677, 18.149], [2.248, 7.657, 19.229], [10.356, 1.345, 21.961], [10.307, 10.316, 18.024], [5.807, 6.188, 15.98], [5.107, 6.922, 23.773], [5.426, 1.463, 18.61], [6.856, 9.317, 21.765], [10.356, 4.069, 21.767], [8.948, 2.413, 16.498], [3.714, 6.026, 15.636], [6.794, 9.148, 19.669], [6.858, 8.067, 23.348], [1.524, 5.288, 20.029], [7.259, 2.46, 18.837], [5.102, 4.113, 23.722], [8.603, 4.114, 23.723], [1.464, 1.95, 16.59], [6.857, 1.345, 21.962], [6.798, 0.032, 18.222], [8.609, 6.921, 23.774], [5.106, 0.232, 22.248], [8.69, 4.892, 20.08], [2.141, 2.798, 19.342], [3.356, 4.068, 21.763], [3.41, 4.414, 19.563], [6.769, 4.33, 19.561], [1.605, 0.232, 22.246], [4.936, 3.127, 19.488], [5.106, 5.482, 22.249], [5.106, 9.362, 23.722], [8.605, 0.233, 22.248], [6.856, 4.067, 21.765], [5.111, 5.432, 20.187], [3.443, 9.098, 19.633], [1.604, 9.362, 23.719], [4.552, 1.608, 16.855], [6.063, 3.896, 16.456], [3.357, 9.316, 21.764], [10.357, 2.818, 23.349], [1.447, 6.374, 17.908], [1.606, 5.482, 22.249], [1.605, 6.922, 23.773], [3.683, 4.176, 14.985], [6.113, 7.906, 14.315], [0.398, 4.925, 14.941], [3.787, 6.797, 13.838], [10.149, 2.133, 18.979], [6.35, 2.597, 13.703], [8.166, 3.106, 13.284], [3.171, 10.299, 17.965], [3.964, 1.031, 14.378], [1.533, 10.328, 20.089], [4.577, 8.151, 16.187], [6.357, 5.17, 16.799], [6.967, 8.403, 16.424], [0.121, 3.218, 15.956], [5.003, 2.752, 15.164], [6.004, 10.424, 15.546], [2.528, 9.442, 14.919], [5.888, 7.708, 15.721], [0.036, 8.865, 15.483], [6.966, 5.472, 17.958], [7.036, 9.788, 16.07], [3.094, 0.924, 13.332], [9.134, 8.308, 16.746]]}, "structure_after_r2SCAN": {"cell_angstrom": [10.5, 10.5, 29.0], "elements": "O O Si O O O O O O O Si O O O Si Si O O Si Si O O Si Si O O Si O Si Si O Si Si Si Si Si O Si Si O Si O Si O O O O O Si O O O O O O Si O O O O O O O Si O O Si O O O O O Hf O O Hf O O O O O Hf Hf Hf O Hf O O O O Hf O O O Hf O O Hf Hf O O O O O O O Hf O O O Hf Hf Hf O O O O O O O O Hf O O O Hf Hf Hf O Hf O Hf O O Hf O O O O Hf Hf Hf O O O O O O O Zr O O O O B O Zr Zr O O B O O B B Zr", "tags": "0101110100101101000010010111110001110000000001010000111101111101111110002112122122111122222122111122112112122111211221212211211212222112112212211111111111111111111111", "positions_angstrom": [[8.918, 8.432, 8.405], [3.404, 0.406, 12.103], [9.775, 1.052, 7.171], [8.177, 10.055, 10.196], [9.113, 6.895, 15.619], [5.803, 0.266, 11.011], [4.837, 8.443, 8.003], [8.426, 4.718, 14.545], [6.283, 1.078, 8.619], [0.777, 1.049, 6.584], [5.176, 7.501, 13.082], [5.702, 6.305, 5.575], [0.477, 9.813, 10.03], [4.882, 6.613, 9.976], [7.134, 6.383, 6.447], [1.452, 8.508, 14.731], [3.78, 4.45, 5.32], [2.109, 9.531, 5.459], [1.842, 8.138, 6.301], [5.511, 2.351, 7.973], [9.66, 6.439, 12.983], [2.535, 3.349, 7.274], [4.111, 5.93, 5.97], [7.783, 3.757, 10.334], [6.579, 3.515, 7.75], [1.133, 8.063, 13.183], [0.61, 0.948, 9.905], [3.805, 4.878, 11.571], [0.27, 7.197, 12.089], [9.475, 9.065, 9.862], [4.159, 5.885, 7.594], [8.142, 3.76, 7.473], [2.794, 3.078, 8.843], [0.784, 2.385, 12.607], [2.212, 4.852, 11.203], [9.573, 5.876, 14.482], [8.94, 2.442, 6.872], [2.239, 0.499, 6.157], [9.228, 8.556, 6.814], [8.087, 7.658, 6.045], [5.133, 6.892, 8.438], [8.111, 5.044, 6.448], [3.501, 2.99, 6.009], [4.367, 2.756, 9.042], [4.866, 2.257, 6.499], [0.161, 1.607, 11.322], [2.849, 6.98, 5.652], [6.297, 4.43, 10.441], [3.508, 9.333, 8.332], [3.264, 0.193, 7.438], [6.653, 6.576, 7.989], [2.259, 8.384, 7.87], [9.796, 7.908, 10.968], [1.366, 6.229, 11.343], [1.482, 3.753, 12.133], [4.415, 9.988, 11.258], [0.204, 7.961, 6.357], [2.221, 4.345, 9.655], [7.617, 2.133, 10.556], [5.915, 6.257, 12.316], [4.766, 8.624, 12.004], [1.844, 1.518, 13.423], [8.663, 4.085, 8.984], [7.016, 0.705, 10.055], [3.598, 9.71, 9.883], [8.6, 4.18, 11.647], [5.236, 5.478, 11.081], [1.92, 1.76, 9.379], [10.13, 2.62, 13.745], [9.102, 10.183, 6.562], [2.8, 1.732, 5.226], [9.939, 0.973, 8.791], [10.45, 8.327, 23.223], [5.103, 0.441, 20.009], [3.325, 5.648, 17.665], [6.95, 3.079, 23.226], [0.358, 4.888, 17.628], [1.703, 4.372, 23.598], [3.45, 1.604, 21.836], [5.209, 8.423, 19.278], [10.448, 9.578, 21.64], [3.45, 3.078, 23.224], [4.074, 10.316, 15.888], [10.299, 9.372, 19.505], [8.759, 10.719, 20.016], [8.703, 1.338, 17.857], [8.7, 1.933, 23.65], [3.45, 6.855, 21.838], [6.951, 6.854, 21.838], [8.698, 9.622, 23.598], [8.7, 5.742, 22.125], [8.456, 8.516, 18.832], [10.451, 6.856, 21.834], [1.699, 1.931, 23.648], [1.571, 1.418, 18.278], [1.948, 7.28, 15.861], [8.367, 10.484, 16.18], [10.553, 4.198, 19.498], [3.45, 8.328, 23.225], [5.2, 1.932, 23.649], [10.544, 7.902, 18.016], [2.206, 7.978, 19.211], [10.449, 1.605, 21.837], [10.409, 10.547, 17.904], [5.864, 6.384, 15.887], [5.201, 7.182, 23.65], [5.524, 1.714, 18.489], [6.949, 9.577, 21.641], [10.449, 4.329, 21.643], [8.993, 2.627, 16.406], [3.76, 6.226, 15.592], [6.872, 9.396, 19.545], [6.951, 8.327, 23.225], [1.608, 5.552, 19.911], [7.351, 2.693, 18.737], [5.196, 4.372, 23.598], [8.696, 4.374, 23.6], [1.528, 2.204, 16.475], [6.95, 1.605, 21.838], [6.869, 0.267, 18.095], [8.702, 7.181, 23.65], [5.2, 0.491, 22.125], [8.787, 5.138, 19.964], [2.203, 3.067, 19.224], [3.45, 4.328, 21.64], [3.509, 4.658, 19.468], [6.874, 4.57, 19.435], [1.699, 0.492, 22.122], [5.027, 3.384, 19.345], [5.2, 5.742, 22.125], [5.199, 9.622, 23.598], [8.698, 0.493, 22.125], [6.95, 4.327, 21.642], [5.215, 5.683, 20.062], [3.503, 9.364, 19.521], [1.698, 9.622, 23.596], [4.585, 1.798, 16.77], [6.066, 4.087, 16.363], [3.45, 9.576, 21.64], [10.45, 3.078, 23.226], [1.505, 6.62, 17.868], [1.699, 5.742, 22.125], [1.699, 7.182, 23.65], [3.632, 4.375, 14.964], [6.169, 8.067, 14.207], [0.472, 5.146, 14.853], [3.838, 6.934, 13.778], [10.235, 2.367, 18.862], [6.322, 2.852, 13.642], [8.176, 3.265, 13.322], [3.188, 10.488, 17.822], [3.981, 1.222, 14.29], [1.623, 10.622, 19.984], [4.654, 8.352, 16.097], [6.423, 5.354, 16.678], [7.036, 8.612, 16.302], [0.162, 3.453, 15.866], [4.958, 2.96, 15.086], [6.053, 10.632, 15.444], [2.632, 9.591, 14.748], [5.956, 7.896, 15.617], [0.13, 9.128, 15.373], [7.101, 5.653, 17.805], [7.09, 9.995, 15.965], [3.083, 0.993, 13.28], [9.21, 8.554, 16.615]]}, "run_times": ["melt and quench of 2 cells with the learned potential PET-MAD, 64 runs (166 atoms): 2,030 to 6,661 s each on 4 vCPUs (AMD EPYC, Intel Xeon).", "r²SCAN relaxation, 127 runs (166 atoms): 93 to 760 s each on 16 vCPUs (AMD EPYC, Intel Xeon).", "HSE06 single point, 4 runs (166 atoms): 392 to 608 s each on 16 vCPUs (AMD EPYC)."]}